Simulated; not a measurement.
{"series": "Ions by the loss of OH from SiCl₄₋ₙ(OH)ₙ, in the gas", "what_changes": "the number of Cl ligands that OH replaces, n", "about": "These values are gathered from the members' own records, and the series may have further members that aren't given here. A pair of members is compared in the methods that have both. The methods disagree on it if two put it in opposite orders, each by more than any stated margin, and it's otherwise too close to tell if one is within that margin. Signs are counted likewise. A percentage is null where the mean size is within the margin. Agreement between methods doesn't show that they're right.", "quantities": [{"quantity": "the threshold at 0 K of dissociative attachment, with the electron on what is lost, in eV", "methods_and_checks": ["A threshold is the least energy that an electron has to bring for the parts at rest, with no barrier or resonance calculated, and a negative one means that the step gives out energy. Single points in PySCF, in a triple-zeta basis with diffuse functions (quadruple zeta for CCSD(T)), on ωB97X-D3(BJ) structures, with a shared spin–orbit shift and, unless the value is vertical, zero-point energy. A member may never have been made. Each ion has the lowest form that any start reached. Other isomers weren't searched for, and may lie lower. Thresholds of attachment aren't checked against measurements."], "members": [{"member": "e⁻ + SiCl3(OH) → SiCl3 + OH⁻", "ωB97M-V": 3.85, "PBE0-D3(BJ)": 3.7, "r²SCAN-D4": 3.66, "B2GP-PLYP-D3(BJ)": 3.73, "CCSD(T)": 3.8}, {"member": "e⁻ + SiCl2(OH)2 → SiCl2(OH) + OH⁻", "ωB97M-V": 3.98, "PBE0-D3(BJ)": 3.84, "r²SCAN-D4": 3.79, "B2GP-PLYP-D3(BJ)": 3.86, "CCSD(T)": 3.93}, {"member": "e⁻ + SiCl(OH)3 → SiCl(OH)2 + OH⁻", "ωB97M-V": 4.09, "PBE0-D3(BJ)": 3.94, "r²SCAN-D4": 3.89, "B2GP-PLYP-D3(BJ)": 3.97, "CCSD(T)": 4.04}, {"member": "e⁻ + Si(OH)4 → Si(OH)3 + OH⁻", "ωB97M-V": 4.2, "PBE0-D3(BJ)": 4.04, "r²SCAN-D4": 3.99, "B2GP-PLYP-D3(BJ)": 4.08, "CCSD(T)": 4.14}], "agreement": {"margin": 0.05, "all methods": {"on_each_member's_sign": {"agree": 4, "disagree": 0}, "on_each_pair's_order": {"agree": 6, "disagree": 0}}, "PBE0-D3(BJ) against ωB97M-V": {"on_each_member's_sign": {"agree": 4, "disagree": 0}, "on_each_pair's_order": {"agree": 6, "disagree": 0}, "mean_difference": -0.15, "mean_absolute_difference_as_percent_of_the_mean_size": 3.7, "mean_absolute_difference_in_changes_between_members_as_percent_of_their_mean_size": 5.2}, "r²SCAN-D4 against ωB97M-V": {"on_each_member's_sign": {"agree": 4, "disagree": 0}, "on_each_pair's_order": {"agree": 6, "disagree": 0}, "mean_difference": -0.197, "mean_absolute_difference_as_percent_of_the_mean_size": 4.9, "mean_absolute_difference_in_changes_between_members_as_percent_of_their_mean_size": 6.0}, "B2GP-PLYP-D3(BJ) against ωB97M-V": {"on_each_member's_sign": {"agree": 4, "disagree": 0}, "on_each_pair's_order": {"agree": 6, "disagree": 0}, "mean_difference": -0.12, "mean_absolute_difference_as_percent_of_the_mean_size": 3.0, "mean_absolute_difference_in_changes_between_members_as_percent_of_their_mean_size": 0.0}, "CCSD(T) against ωB97M-V": {"on_each_member's_sign": {"agree": 4, "disagree": 0}, "on_each_pair's_order": {"agree": 6, "disagree": 0}, "mean_difference": -0.0525, "mean_absolute_difference_as_percent_of_the_mean_size": 1.3, "mean_absolute_difference_in_changes_between_members_as_percent_of_their_mean_size": 2.6}}}, {"quantity": "the threshold at 0 K of dissociative ionisation, in eV", "methods_and_checks": ["A threshold is the least energy that an electron has to bring for the parts at rest, with no barrier or resonance calculated, and a negative one means that the step gives out energy. Single points in PySCF, in a triple-zeta basis with diffuse functions (quadruple zeta for CCSD(T)), on ωB97X-D3(BJ) structures, with a shared spin–orbit shift and, unless the value is vertical, zero-point energy. A member may never have been made. Each ion has the lowest form that any start reached. Other isomers weren't searched for, and may lie lower. The check that follows covers only the members that are marked as within it. On 16 measured thresholds of dissociative ionisation (of halomethanes, three hydrides and three carbonyls), ωB97M-V is off by a mean of 0.25 eV (2.1%), which passes the limit of 3% that was set beforehand, as do its trends."], "members": [{"member": "e⁻ + SiCl3(OH) → SiCl3⁺ + OH + 2 e⁻", "ωB97M-V": 13.31, "PBE0-D3(BJ)": 13.23, "r²SCAN-D4": 13.25, "B2GP-PLYP-D3(BJ)": 13.3, "CCSD(T)": 13.41}, {"member": "e⁻ + SiCl2(OH)2 → SiCl2(OH)⁺ + OH + 2 e⁻", "ωB97M-V": 13.08, "PBE0-D3(BJ)": 13.02, "r²SCAN-D4": 13.04, "B2GP-PLYP-D3(BJ)": 13.07, "CCSD(T)": 13.19}, {"member": "e⁻ + SiCl(OH)3 → SiCl(OH)2⁺ + OH + 2 e⁻", "ωB97M-V": 12.82, "PBE0-D3(BJ)": 12.76, "r²SCAN-D4": 12.78, "B2GP-PLYP-D3(BJ)": 12.81, "CCSD(T)": 12.94}, {"member": "e⁻ + Si(OH)4 → Si(OH)3⁺ + OH + 2 e⁻", "ωB97M-V": 12.5, "PBE0-D3(BJ)": 12.43, "r²SCAN-D4": 12.46, "B2GP-PLYP-D3(BJ)": 12.5, "CCSD(T)": 12.63}], "agreement": {"margin": 0.05, "all methods": {"on_each_member's_sign": {"agree": 4, "disagree": 0}, "on_each_pair's_order": {"agree": 6, "disagree": 0}}, "PBE0-D3(BJ) against ωB97M-V": {"on_each_member's_sign": {"agree": 4, "disagree": 0}, "on_each_pair's_order": {"agree": 6, "disagree": 0}, "mean_difference": -0.0675, "mean_absolute_difference_as_percent_of_the_mean_size": 0.5, "mean_absolute_difference_in_changes_between_members_as_percent_of_their_mean_size": 2.6}, "r²SCAN-D4 against ωB97M-V": {"on_each_member's_sign": {"agree": 4, "disagree": 0}, "on_each_pair's_order": {"agree": 6, "disagree": 0}, "mean_difference": -0.045, "mean_absolute_difference_as_percent_of_the_mean_size": 0.3, "mean_absolute_difference_in_changes_between_members_as_percent_of_their_mean_size": 2.2}, "B2GP-PLYP-D3(BJ) against ωB97M-V": {"on_each_member's_sign": {"agree": 4, "disagree": 0}, "on_each_pair's_order": {"agree": 6, "disagree": 0}, "mean_difference": -0.0075, "mean_absolute_difference_as_percent_of_the_mean_size": 0.1, "mean_absolute_difference_in_changes_between_members_as_percent_of_their_mean_size": 1.1}, "CCSD(T) against ωB97M-V": {"on_each_member's_sign": {"agree": 4, "disagree": 0}, "on_each_pair's_order": {"agree": 6, "disagree": 0}, "mean_difference": 0.115, "mean_absolute_difference_as_percent_of_the_mean_size": 0.9, "mean_absolute_difference_in_changes_between_members_as_percent_of_their_mean_size": 3.7}}}, {"quantity": "the threshold at 0 K of dissociative attachment, with the electron on what remains, in eV", "methods_and_checks": ["A threshold is the least energy that an electron has to bring for the parts at rest, with no barrier or resonance calculated, and a negative one means that the step gives out energy. Single points in PySCF, in a triple-zeta basis with diffuse functions (quadruple zeta for CCSD(T)), on ωB97X-D3(BJ) structures, with a shared spin–orbit shift and, unless the value is vertical, zero-point energy. A member may never have been made. Each ion has the lowest form that any start reached. Other isomers weren't searched for, and may lie lower. Thresholds of attachment aren't checked against measurements."], "members": [{"member": "e⁻ + SiCl3(OH) → SiCl3⁻ + OH", "ωB97M-V": 2.53, "PBE0-D3(BJ)": 2.48, "r²SCAN-D4": 2.58, "B2GP-PLYP-D3(BJ)": 2.62, "CCSD(T)": 2.67}, {"member": "e⁻ + SiCl2(OH)2 → SiCl2(OH)⁻ + OH", "ωB97M-V": 3.0, "PBE0-D3(BJ)": 2.98, "r²SCAN-D4": 3.08, "B2GP-PLYP-D3(BJ)": 3.11, "CCSD(T)": 3.14}, {"member": "e⁻ + SiCl(OH)3 → SiCl(OH)2⁻ + OH", "ωB97M-V": 3.64, "PBE0-D3(BJ)": 3.62, "r²SCAN-D4": 3.72, "B2GP-PLYP-D3(BJ)": 3.75, "CCSD(T)": 3.77}, {"member": "e⁻ + Si(OH)4 → Si(OH)3⁻ + OH", "ωB97M-V": 4.46, "PBE0-D3(BJ)": 4.42, "r²SCAN-D4": 4.51, "B2GP-PLYP-D3(BJ)": 4.57, "CCSD(T)": 4.57}], "agreement": {"margin": 0.05, "all methods": {"on_each_member's_sign": {"agree": 4, "disagree": 0}, "on_each_pair's_order": {"agree": 6, "disagree": 0}}, "PBE0-D3(BJ) against ωB97M-V": {"on_each_member's_sign": {"agree": 4, "disagree": 0}, "on_each_pair's_order": {"agree": 6, "disagree": 0}, "mean_difference": -0.0325, "mean_absolute_difference_as_percent_of_the_mean_size": 1.0, "mean_absolute_difference_in_changes_between_members_as_percent_of_their_mean_size": 1.7}, "r²SCAN-D4 against ωB97M-V": {"on_each_member's_sign": {"agree": 4, "disagree": 0}, "on_each_pair's_order": {"agree": 6, "disagree": 0}, "mean_difference": 0.065, "mean_absolute_difference_as_percent_of_the_mean_size": 1.9, "mean_absolute_difference_in_changes_between_members_as_percent_of_their_mean_size": 1.9}, "B2GP-PLYP-D3(BJ) against ωB97M-V": {"on_each_member's_sign": {"agree": 4, "disagree": 0}, "on_each_pair's_order": {"agree": 6, "disagree": 0}, "mean_difference": 0.105, "mean_absolute_difference_as_percent_of_the_mean_size": 3.1, "mean_absolute_difference_in_changes_between_members_as_percent_of_their_mean_size": 0.9}, "CCSD(T) against ωB97M-V": {"on_each_member's_sign": {"agree": 4, "disagree": 0}, "on_each_pair's_order": {"agree": 6, "disagree": 0}, "mean_difference": 0.13, "mean_absolute_difference_as_percent_of_the_mean_size": 3.8, "mean_absolute_difference_in_changes_between_members_as_percent_of_their_mean_size": 1.6}}}]}